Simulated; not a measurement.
{"formula": "LaSc3(BO3)4", "space_group": "R32", "property": "surface energy and band edges", "of": {"face": "(1 0 -1 1)", "terminations": ["O, with O at 0.09 Å and Sc at 0.53 Å beneath it as cut", "O, with O at 0.66 Å and B at 0.89 Å beneath it as cut"]}, "method": {"name": "r²SCAN on a slab, with HSE06 for the band edges that are marked so", "program": "dft", "known_error": "In our tests on ten faces, ionisation energies were on average 0.4 eV off in HSE06 and 0.8 in r²SCAN, and up to 1.1 and 1.7 too low (MgO), and seven faces' affinities 0.3 and 0.4 eV off on average, and up to 0.9 and 1.2; the surface energy is untested."}, "notes": ["The band edges are the crystal's own, and leave out the face's states in the gap, which either side may hold.", "The cut breaks 7.8 Sc–O (2.06 to 2.14 Å) and 2.6 La–O (2.48 Å) bonds per nm², for the two new faces together.", "The slab's two sides differ, so its energy and stress are their means, and any pair of numbers is in the order of the terminations.", "The slab is bare and stoichiometric. A learned potential (PET-OMat) chose its cut and starting positions, from which r²SCAN relaxed it, with its middle held. A reconstruction may have been missed.", "The remaining notes are on the crystal's structure and ground state.", "The gap in r²SCAN is typically 20 to 30% too narrow, by our tests."], "caution": "Some of these results are doubtful; see the notes after them.", "values": {"mean_surface_energy_J_per_m2": 0.91, "ionisation_energy_eV": [6.96, 6.79], "electron_affinity_eV": [2.07, 1.9], "ionisation_energy_hse06_eV": [7.78, 7.62], "electron_affinity_hse06_eV": [1.4, 1.24], "filled_surface_states_above_valence_top_eV": 0.58, "mean_tensile_surface_stress_averaged_over_directions_N_per_m": 1.3, "outer_atoms_move_out_from_slab_middle_A": [{"O": -0.13}, {"O": -0.11}]}, "structure": {"cell": {"a": 9.836, "c": 7.971}, "sites": [["La", "3a", 0, 0, 0], ["Sc", "9d", 0.4513, 0, 0], ["B", "3b", 0, 0, 0.5], ["B", "9e", 0.5508, 0, 0.5], ["O", "9e", 0.1403, 0, 0.5], ["O", "9e", 0.4106, 0, 0.5], ["O", "18f", 0.0208, 0.8075, 0.1824]], "relaxed_in": "r²SCAN", "starting_structure": "a calculated one from the Materials Project", "slab": {"atoms": 60, "thickness_A": 17.5, "surface_cell": {"a": 6.27, "b": 6.27, "gamma": 103.3}}}, "ground_state": {"method": "r²SCAN", "program": "dft", "energy_above_hull_meV_per_atom": 0, "magnetic_order": "none"}, "notes_on_the_results": {"notes": ["The surface stress isn't converged with thickness: a thinner slab gives 1.6 N/m."]}, "run_times": {"this_property": ["The learned potential PET-OMat, first guess at the structure, which DFT may not use (20 atoms): 8 s on 4 vCPUs (Intel Xeon).", "The learned potential PET-OMat, screening and relaxations of candidate slabs, 4 runs: from 3.3 min (at most 128 atoms, 1 face) to 14 min (at most 128 atoms, 12 faces) on 16 vCPUs (AMD EPYC), summing to 30 min.", "r²SCAN single point, 13 runs (cell with vacuum): from 17 s (100 atoms, 2 k-points) to 1.7 min (160 atoms, 8 k-points) on 16 vCPUs (AMD EPYC), summing to 12 min.", "r²SCAN single point, 5 runs: from 17 s (20 atoms, 80 k-points) to 30 s (60 atoms, 4 k-points, cell with vacuum) on 4 vCPUs (AMD EPYC), summing to 1.9 min.", "r²SCAN relaxation in a fixed cell, 8 runs (cell with vacuum): from 24 s (60 atoms, 6 k-points, 5 steps) to 3.0 min (160 atoms, 6 k-points, 8 steps) on 16 vCPUs (AMD EPYC), summing to 11 min.", "r²SCAN single point with band energies, 4 runs (cell with vacuum): from 41 s (60 atoms, 16 k-points, bands at 20 k-points) to 4.3 min (160 atoms, 8 k-points, bands at 17 k-points) on 16 vCPUs (AMD EPYC), summing to 10 min.", "r²SCAN single point with band energies, 2 runs (20 atoms, bands at 1 k-point): 7 s (3×3×3 k-mesh) and 11 s (54 k-points) on 4 vCPUs (AMD EPYC).", "HSE06 single point with band energies (20 atoms, 3×3×3 k-mesh, bands at 2 k-points): 20 s on 16 vCPUs (AMD EPYC).", "HSE06 single point, 4 runs (cell with vacuum): from 24 s (40 atoms, 4 k-points) to 1.9 min (100 atoms, 2 k-points) on 16 vCPUs (AMD EPYC), summing to 4.1 min.", "Together these used 18 vCPU-hours.", "These runs were for 4 cuts of its faces together."]}}